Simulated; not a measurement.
{"formula": "HfZrCo4B4", "space_group": "P4/mmm", "property": "optical response and colour of a metal", "method": {"name": "r²SCAN", "program": "dft", "known_error": "In our tests on 21 metals, its reflectance near 633 nm missed the measured one by 4 percentage points in the median, but by 19 to 28 in copper, TiN and AuAl₂, and in an earlier test by 38 in VN."}, "notes": ["The spectrum is that of independent particles, without local fields or spin–orbit coupling. The free electrons' damping isn't calculated, but taken as 0.1 eV. The transitions between bands are smeared by 0.1 eV, and their lifetimes, which would smooth peaks and dips, are left out.", "A reflectance is a flat surface's at normal incidence, and the colour is that of its mirror reflection in daylight. They and ε are means over polarisations. The film is free-standing and has that mean ε, and the sunlight is AM1.5G. The sphere is far smaller than the wavelength, and a value for a range is a mean over photon energy.", "The lowest plasmon is taken as the first energy at which ε₁ rises through zero with an ε₂ under 2, or under 5 if that zero is sharp. The strongest peak of energy loss can lie far higher. Over 8 eV ε₁ often grazes zero, so the plasmon can be many eV wide, and another zero could have counted. Its energy hasn't been tested against measurement.", "The remaining notes are on the crystal's structure and ground state.", "r²SCAN puts the magnetic metals Cr, Fe and Co too low in energy beside many of their compounds, so one that has been made can seem unstable, most of all where that element is among its competing phases."], "values": {"unscreened_plasma_energy_of_free_electrons_eV": 5.74, "least_unscreened_plasma_energy_over_polarisations_eV": 4.69, "polarisation_of_plasmon_and_onset": "along c", "lowest_plasmon_eV": 19.94, "interband_onset_eV": null, "reflectance_percent": {"450 nm": 48, "550 nm": 56, "633 nm": 61, "650 nm": 61}, "permittivity_at_633_nm": {"ε1": -0.15, "ε2": 25}, "interband_ε2": {"0.5 eV": 20, "0.75 eV": 16, "1 eV": 17, "1.25 eV": 20, "1.5 eV": 20, "2 eV": 25, "3 eV": 9.2, "5 eV": 9.9}, "plasmonic_quality_−ε1/ε2_at_633_nm": 0.01, "colour_CIELAB": {"L*": 80, "a*": 1, "b*": 9, "C*": 9}, "sunlight_absorbed_by_an_opaque_piece_percent": 40, "daylight_through_a_10_nm_film_percent": 22, "width_of_hyperbolic_range_eV": 0.0, "absorption_of_a_small_sphere_in_water_um2_per_um3": {"400 to 700 nm": 19, "700 to 1350 nm": 4.3}, "mean_interband_ε2_from_800_to_2500_nm": 18}, "structure": {"cell": {"a": 3.449, "c": 8.497}, "sites": [["Hf", "1a", 0, 0, 0], ["Zr", "1d", 0.5, 0.5, 0.5], ["Co", "4i", 0, 0.5, 0.2484], ["B", "2g", 0, 0, 0.3798], ["B", "2h", 0.5, 0.5, 0.1163]], "relaxed_in": "r²SCAN", "starting_structure": "a calculated one, made by putting other elements into a structure from the Materials Project or the Crystallography Open Database and relaxing it with the learned potential PET-OMat"}, "ground_state": {"method": "r²SCAN", "program": "dft", "energy_above_hull_meV_per_atom": 19, "magnetic_order": "none"}, "notes_on_the_results": {"notes": ["The free electrons' plasma energy is 5.74 eV (4.7 across c and 7.4 along c). The plasmon is given for light polarised along c, where the crystal conducts best. That polarisation's ε₁ first rises through zero at 2.35 eV, but with an ε₂ of 7.6 that is too damped to count as a plasmon. The lowest zero that is sharp, or has little loss, is the plasmon at 19.94 eV.", "Up to 8 eV, the mean ε₂ of the transitions between bands has local peaks of 24 at 1.9 eV and 12 at 3.5 eV. For light polarised along c, the ε₂ of the transitions between bands is already over 1 at 0.3 eV, the lowest energy that is looked at, so no onset is given. A clear window, in which it stays under 1 just above the plasmon, is looked for only where the plasmon lies under 5 eV.", "At 633 nm, by axis, ε is 3.2 + 34i across c and −7.0 + 8.0i along c.", "The absorption of a small sphere of it in water has no strong, clear peak between 0.5 and 5 eV, but rises to 45 μm² per μm³ by 5 eV. The sphere's plasmon needs ε₁ near −3.5 and a small ε₂.", "From 3.93 eV to 5.62 eV, ε₁ is negative for one polarisation and positive for another, and that is the widest of several such stretches. But to count as hyperbolic it has to be larger in size than ε₂ in both, and no such range is 0.05 eV wide. Within that stretch it comes nearest at 5.00 eV, where ε is 2.0 + 10i across c and −1.8 + 9.6i along c."]}, "run_times": {"this_property": ["r²SCAN single point with independent-particle optics (10 atoms, 588 k-points, 147-point k-mesh for the optics, 126 bands, k·p interpolation between the k-points): 85 s on 4 vCPUs (AMD EPYC)."]}}